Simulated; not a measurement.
{"material": "Fm-3m LaSe(100) on P6₃/mmc Mo₂GaC(0001)", "family": "joints between two conductors", "design": {"substrate": "Mo2GaC", "film": "LaSe", "fit": 1}, "method": "One abrupt interface between two stoichiometric slabs in vacuum, at 0 K, with the film strained to the substrate. Indices are on the axes of each space group's standard setting. Each crystal was relaxed beforehand in r²SCAN+rVV10 in VASP. The learned potential PET-MAD ranked its faces and endings, and with D3 chose the arrangement, and but for magnetic metals and some other magnets set the film's thinning and inner displacements and each slab's far face, which DFT holds as they are. r²SCAN+rVV10 in our DFT code (PAW, 480 eV, dipole correction) relaxed up to 6 Å on each side of the interface, and the same atoms of each slab alone, for up to three pairs of endings. The values are those of the pair with the highest work of separation less the cost of its two cuts, which is the potential's less what the bare slabs gain in DFT.", "check_against_measurements": {"summary": "The works were compared with published values for 30 pairs. The 6 pairs of solid elements, whose values rest on estimated surface energies, were 0.27 J/m² off (root mean square), but the 24 of a metal on a carbide, nitride or boride, mostly measured as liquid drops and then raised by 28% (the median by which the solid metals' calculated surface energies exceed their liquids' measured surface tensions), were 1.3 J/m² too high on average, and their differences hardly beat predicting none (1.15 against 1.26 J/m²). The work functions of 41 faces, nearly all of elements, were 0.31 eV off, and 0.11 eV too low on average. Works between other compounds, and the distance, are unchecked. About a fifth of the library was added after this comparison: most of its magnets, ordered alloys and semimetals, every crystal of over 24 atoms, and those with Pr, Nd or a noble gas.", "properties": {"work of separation": {"bar": "missed, with an error in a change of 1.18 J/m², against a bar of 0.45 and 1.44 for predicting no change", "least_change_taken_as_resolved": "1.45 J/m²"}, "contact potential": {"bar": "missed, with an error in a change of 0.41 eV, against a bar of 0.30 and 0.82 for predicting no change", "least_change_taken_as_resolved": "0.45 eV"}}}, "warnings": ["Nothing tests how far the two crystals would react in time, or whether this interface could be grown. Other faces, endings or oxygen contents can give very different values."], "substrate": {"formula": "Mo2GaC", "space_group": "P6_3/mmc", "lattice_lengths_A": [3.046, 3.046, 13.104], "face": "(0001)", "cells_in_the_ending": 1, "outer_planes_before_relaxing": "Mo, C at 1.2 Å, Mo at 2.3 Å", "on_the_relaxed_bare_face": "each element's outermost atom lies at a depth of 0.0 Å for Mo, 1.1 Å for C and 4.4 Å for Ga", "bare_work_function_eV": 4.75}, "film": {"formula": "LaSe", "space_group": "Fm-3m", "lattice_lengths_A": [6.083, 6.083, 6.083], "face": "(100)", "cells_in_the_ending": 1, "outer_planes_before_relaxing": "LaSe, LaSe at 3.0 Å", "on_the_relaxed_bare_face": "each element's outermost atom lies at a depth of 0.0 Å for Se and 0.3 Å for La", "note": "The lattice lengths are the unstrained crystal's, and the bare levels the strained film's.", "bare_work_function_eV": 2.23}, "fit": "5 cells of LaSe(100) on 12 of Mo₂GaC(0001), with [001] along [11-20], in 96.4 Å² and 136 atoms; the film is strained by +4.1% and +0.1% in the plane and −0.5% along its normal", "values": {"work_of_separation_J_per_m2": 2.25, "shortest_distance_across_A": 2.65, "contact_potential_eV": -2.52}, "standard_errors": {}, "definitions": {"work_of_separation_J_per_m2": "The energy to part the interface into two relaxed slabs, with the film still strained.", "shortest_distance_across_A": "The shortest distance between an atom of the substrate and one of the film.", "contact_potential_eV": "The film's work function less the substrate's, on the bare faces that join."}, "search": ["the learned potential PET-MAD, with D3's dispersion, relaxed 32 placings of 2 pairs of endings, and has a work of separation of 2.51 J/m² for this one", "Mo₂GaC ends, before relaxing and in one cell of its face, in Mo, C at 1.2 Å, Mo at 2.3 Å", "LaSe ends, before relaxing and in one cell of its face, in LaSe, LaSe at 3.0 Å"], "other_endings": ["in the same DFT with Mo₂GaC ending in Ga, Mo at 2.1 Å, which ranks 0.24 J/m² behind: contact potential −2.41 eV and work of separation 1.99 J/m², with a bare work function of 4.65 eV for Mo₂GaC and La–Ga nearest across (its joined cell's furthest atom, of Ga, moved 1.54 Å; less sure, for a rearranged joined cell)"], "bonding": "shortest distance across 2.65 Å (Se–Mo, the film's atom first); contacts within 1.17 times their covalent radii and 0.7 Å of both atoms' shortest: Se–Mo 10.4 per nm² at 2.65–2.90 Å, La–Mo 10.4 per nm² at 2.84–3.25 Å", "structure": {"cell_A": [[6.092, 0.0, 0.0], [-3.046, 15.828, 0.0], [0.0, 0.0, 35.84]], "symbols": "Ga Mo C Mo Ga Mo C Mo Ga Mo C Mo Ga Mo C Mo Ga Mo C Mo Ga Mo C Mo Ga Mo C Mo Ga Mo C Mo Ga Mo C Mo Ga Mo C Mo Ga Mo C Mo Ga Mo C Mo Ga Mo C Mo Ga Mo C Mo Ga Mo C Mo Ga Mo C Mo Ga Mo C Mo Ga Mo C Mo Ga Mo C Mo Ga Mo C Mo Ga Mo C Mo Ga Mo C Mo Ga Mo C Mo Ga Mo C Mo La Se La Se La Se La Se La Se La Se La Se La Se La Se La Se La Se La Se La Se La Se La Se La Se La Se La Se La Se La Se", "substrate_atoms": 96, "positions_from_the_learned_potential_A": [[0.0, 1.76, 6.56], [1.53, 0.89, 8.64], [-0.0, 0.0, 9.81], [0.0, 1.76, 10.99], [1.52, 0.88, 13.08], [0.0, 1.73, 15.18], [-0.0, 0.01, 16.49], [1.59, 0.91, 17.5], [3.05, 1.76, 6.56], [4.57, 0.89, 8.64], [3.05, 0.0, 9.81], [3.05, 1.76, 10.99], [4.57, 0.88, 13.08], [3.05, 1.76, 15.15], [3.05, 0.01, 16.28], [4.5, 0.91, 17.5], [1.53, 4.4, 6.56], [3.05, 3.52, 8.64], [1.52, 2.64, 9.81], [1.52, 4.4, 10.99], [3.05, 3.52, 13.08], [1.56, 4.4, 15.15], [1.49, 2.64, 16.35], [3.05, 3.49, 17.45], [0.0, 7.04, 6.56], [1.53, 6.16, 8.64], [-0.0, 5.28, 9.81], [0.0, 7.04, 10.99], [1.52, 6.16, 13.08], [0.0, 7.06, 15.13], [0.0, 5.28, 16.23], [1.47, 6.13, 17.47], [-1.52, 9.68, 6.56], [0.0, 8.8, 8.64], [-1.52, 7.92, 9.81], [-1.52, 9.68, 10.99], [0.0, 8.79, 13.08], [-1.58, 9.69, 15.2], [4.49, 7.91, 16.4], [0.0, 8.75, 17.34], [4.57, 4.4, 6.56], [0.0, 3.52, 8.64], [4.57, 2.64, 9.81], [4.57, 4.4, 10.99], [0.0, 3.52, 13.08], [4.53, 4.4, 15.15], [4.6, 2.64, 16.35], [0.0, 3.57, 17.44], [3.05, 7.04, 6.56], [4.57, 6.16, 8.64], [3.05, 5.28, 9.81], [3.05, 7.04, 10.99], [4.57, 6.16, 13.08], [3.05, 7.03, 15.19], [3.05, 5.3, 16.39], [4.63, 6.13, 17.47], [1.53, 9.68, 6.56], [3.05, 8.8, 8.64], [1.52, 7.92, 9.81], [1.52, 9.68, 10.99], [3.05, 8.79, 13.08], [1.58, 9.69, 15.2], [1.6, 7.91, 16.39], [3.05, 8.77, 17.65], [0.0, 12.31, 6.56], [1.53, 11.44, 8.64], [-0.0, 10.56, 9.81], [0.0, 12.32, 10.99], [1.52, 11.43, 13.08], [0.0, 12.32, 15.18], [-0.0, 10.55, 16.31], [1.45, 11.43, 17.54], [-1.52, 14.95, 6.56], [0.0, 14.08, 8.64], [-1.52, 13.2, 9.81], [-1.52, 14.95, 10.99], [0.0, 14.07, 13.08], [-1.58, 14.94, 15.2], [-1.6, 13.18, 16.46], [0.0, 14.1, 17.36], [3.05, 12.31, 6.56], [-1.52, 11.44, 8.64], [3.05, 10.56, 9.81], [3.05, 12.32, 10.99], [-1.52, 11.43, 13.08], [3.05, 12.29, 15.24], [3.05, 10.55, 16.52], [-1.45, 11.43, 17.55], [1.53, 14.95, 6.56], [3.05, 14.08, 8.64], [1.52, 13.2, 9.81], [1.52, 14.95, 10.99], [3.05, 14.07, 13.08], [1.59, 14.94, 15.2], [1.6, 13.18, 16.45], [3.05, 14.11, 17.67], [3.04, 2.0, 29.0], [-0.0, 2.0, 29.28], [0.0, 2.0, 26.16], [3.05, 2.0, 26.12], [3.04, 2.06, 23.1], [-0.0, 1.99, 23.15], [-0.01, 1.91, 20.16], [3.04, 1.96, 19.66], [3.04, 8.33, 29.0], [-0.0, 8.33, 29.28], [0.0, 8.33, 26.16], [3.05, 8.33, 26.12], [3.05, 8.31, 23.18], [-0.0, 8.32, 23.07], [-0.01, 8.32, 19.98], [3.04, 8.45, 20.28], [-0.0, 5.16, 29.0], [3.05, 5.16, 29.28], [3.05, 5.16, 26.16], [-0.0, 5.16, 26.12], [-0.0, 5.1, 23.09], [3.04, 5.17, 23.15], [3.04, 5.27, 20.16], [-0.0, 5.15, 19.65], [3.04, 14.66, 29.0], [-0.0, 14.66, 29.28], [0.0, 14.66, 26.16], [3.05, 14.66, 26.12], [3.05, 14.68, 23.18], [0.0, 14.67, 23.1], [-0.0, 14.67, 20.04], [3.04, 14.54, 20.28], [-0.0, 11.49, 29.0], [3.05, 11.5, 29.28], [3.05, 11.5, 26.16], [-0.0, 11.49, 26.12], [0.0, 11.5, 23.13], [3.05, 11.49, 23.2], [3.05, 11.51, 20.24], [0.0, 11.49, 19.89]], "relaxed_positions_A": [[0.0, 1.76, 6.56], [1.53, 0.89, 8.64], [-0.0, 0.0, 9.81], [0.0, 1.76, 10.99], [1.52, 0.88, 13.08], [-0.0, 1.75, 15.18], [-0.0, 0.02, 16.46], [1.58, 0.91, 17.5], [3.05, 1.76, 6.56], [4.57, 0.89, 8.64], [3.05, 0.0, 9.81], [3.05, 1.76, 10.99], [4.57, 0.88, 13.08], [3.05, 1.77, 15.14], [3.05, 0.0, 16.29], [4.51, 0.91, 17.5], [1.53, 4.4, 6.56], [3.05, 3.52, 8.64], [1.52, 2.64, 9.81], [1.52, 4.4, 10.99], [3.05, 3.52, 13.08], [1.54, 4.4, 15.17], [1.51, 2.64, 16.35], [3.05, 3.49, 17.48], [0.0, 7.04, 6.56], [1.53, 6.16, 8.64], [-0.0, 5.28, 9.81], [0.0, 7.04, 10.99], [1.52, 6.16, 13.08], [-0.0, 7.04, 15.14], [-0.0, 5.3, 16.28], [1.48, 6.13, 17.49], [-1.52, 9.68, 6.56], [0.0, 8.8, 8.64], [-1.52, 7.92, 9.81], [-1.52, 9.68, 10.99], [0.0, 8.79, 13.08], [-1.58, 9.69, 15.18], [4.52, 7.91, 16.36], [0.0, 8.78, 17.34], [4.57, 4.4, 6.56], [0.0, 3.52, 8.64], [4.57, 2.64, 9.81], [4.57, 4.4, 10.99], [0.0, 3.52, 13.08], [4.55, 4.4, 15.17], [4.58, 2.64, 16.35], [0.0, 3.57, 17.46], [3.05, 7.04, 6.56], [4.57, 6.16, 8.64], [3.05, 5.28, 9.81], [3.05, 7.04, 10.99], [4.57, 6.16, 13.08], [3.04, 7.03, 15.19], [3.05, 5.28, 16.4], [4.61, 6.13, 17.49], [1.53, 9.68, 6.56], [3.05, 8.8, 8.64], [1.52, 7.92, 9.81], [1.52, 9.68, 10.99], [3.05, 8.79, 13.08], [1.58, 9.69, 15.18], [1.58, 7.9, 16.37], [3.05, 8.76, 17.62], [0.0, 12.31, 6.56], [1.53, 11.44, 8.64], [-0.0, 10.56, 9.81], [0.0, 12.32, 10.99], [1.52, 11.43, 13.08], [-0.0, 12.31, 15.15], [-0.0, 10.56, 16.28], [1.46, 11.43, 17.52], [-1.52, 14.95, 6.56], [0.0, 14.08, 8.64], [-1.52, 13.2, 9.81], [-1.52, 14.95, 10.99], [0.0, 14.07, 13.08], [-1.58, 14.96, 15.19], [-1.6, 13.19, 16.4], [0.0, 14.06, 17.34], [3.05, 12.31, 6.56], [-1.52, 11.44, 8.64], [3.05, 10.56, 9.81], [3.05, 12.32, 10.99], [-1.52, 11.43, 13.08], [3.05, 12.31, 15.23], [3.05, 10.54, 16.49], [-1.45, 11.42, 17.53], [1.53, 14.95, 6.56], [3.05, 14.08, 8.64], [1.52, 13.2, 9.81], [1.52, 14.95, 10.99], [3.05, 14.07, 13.08], [1.57, 14.96, 15.19], [1.59, 13.19, 16.4], [3.05, 14.11, 17.64], [3.04, 1.97, 29.05], [-0.0, 1.97, 29.33], [-0.0, 1.97, 26.21], [3.04, 1.97, 26.17], [3.04, 1.97, 23.04], [-0.0, 1.98, 23.18], [0.0, 1.88, 20.13], [3.05, 1.95, 19.77], [3.04, 8.3, 29.05], [-0.0, 8.3, 29.33], [-0.0, 8.3, 26.21], [3.04, 8.3, 26.17], [3.04, 8.27, 23.2], [-0.0, 8.33, 23.18], [-0.01, 8.2, 20.13], [3.04, 8.4, 20.25], [-0.0, 5.14, 29.05], [3.04, 5.14, 29.33], [3.04, 5.14, 26.21], [-0.0, 5.14, 26.17], [-0.0, 5.14, 23.04], [3.05, 5.12, 23.21], [3.05, 5.22, 20.19], [-0.0, 5.1, 19.76], [3.04, 14.63, 29.05], [-0.0, 14.63, 29.33], [-0.0, 14.63, 26.21], [3.04, 14.63, 26.17], [3.04, 14.65, 23.21], [-0.0, 14.61, 23.18], [-0.0, 14.69, 20.12], [3.04, 14.56, 20.26], [-0.0, 11.47, 29.05], [3.04, 11.47, 29.33], [3.04, 11.47, 26.21], [-0.0, 11.47, 26.17], [-0.0, 11.48, 23.11], [3.04, 11.46, 23.22], [3.04, 11.5, 20.21], [-0.0, 11.44, 19.96]], "largest_force_eV_per_A": 0.028}, "run_times": ["structure search with the learned potential PET-MAD and D3 (136 atoms): 197 s on 16 vCPUs (AMD EPYC).", "r²SCAN+rVV10 relaxation of a slab in our DFT code, 5 runs (40 to 136 atoms): 64 to 1,829 s each on 16 vCPUs (AMD EPYC, Intel Xeon).", "r²SCAN+rVV10 single point of a slab in our DFT code, 5 runs (40 to 136 atoms): 34 to 428 s each on 16 vCPUs (Intel Xeon)."]}